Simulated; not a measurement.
{"formula": "CaCrP4O12", "space_group": "C2/c", "property": "effective masses", "method": {"name": "r²SCAN+U without spin–orbit coupling or phonons, as the bare bands' conductivity masses, averaged over each edge's carriers at 300 K", "program": "The DFT code and BoltzTraP2 26.3.1"}, "notes": ["A carrier's mass is the harmonic mean over directions.", "The distance to the next band is the least at one k-point, among the states within 0.1 eV of the edge.", "A density-of-states mass is that of one band with both spins which would hold as many carriers.", "The moments are held in their order, which a real crystal may have lost at 300 K. Another order, even of nearly the same energy, can halve or double a heavy mass.", "Values are capped at 50 mₑ. A heavier mass is only rough, and the interpolation's noise can make it far too light.", "These masses can depend strongly on the U, and with the same U two codes differed by a quarter in one of our tests. Real carriers in such a crystal may hop as small polarons, which are left out.", "Coordinates of k are in the reciprocal axes of the conventional cell.", "The remaining notes are on the crystal's structure and ground state.", "In our tests on oxides, the gap in r²SCAN with a U missed measured ones by 0.5 eV on average, and was about as often too wide as too narrow.", "r²SCAN+U can choose the wrong magnetic order, or give one to a crystal that really has none."], "caution": "Some of these results are doubtful; see the notes after them.", "values": {"electron_mass_mₑ": "over 50", "electron_masses_by_direction_mₑ": {"at 12° from c": 38, "at 12° from the normal to the bc plane": 49, "along b": "over 50"}, "electron_density_of_states_mass_mₑ": 14, "effective_density_of_conduction_states_at_300_K_per_cm3": 1.3e+21, "conduction_bottom_at": "near k = (0.61, 0, −0.11)", "distance_to_the_next_conduction_band_of_its_spin_eV": 0.0, "distance_to_the_conduction_bottom_of_the_other_spin_eV": 1.04, "hole_mass_mₑ": 10, "hole_masses_by_direction_mₑ": {"along c": 6.0, "along b": 8.2, "normal to the bc plane": "over 50"}, "hole_density_of_states_mass_mₑ": 6.1, "effective_density_of_valence_states_at_300_K_per_cm3": 3.7e+20, "valence_top_at": "Γ", "distance_to_the_next_valence_band_of_its_spin_eV": 0.0, "distance_to_the_valence_top_of_the_other_spin_eV": "over 3"}, "structure": {"cell": {"a": 12.284, "b": 8.785, "c": 10.228, "beta": 120.21}, "sites": [["Ca", "4e", 0, 0.5432, 0.25], ["Cr", "4c", 0.25, 0.25, 0], ["P", "8f", 0.0037, 0.2233, 0.4735], ["P", "8f", 0.1897, 0.0074, 0.7057], ["O", "8f", 0.0391, 0.3594, 0.4198], ["O", "8f", 0.0592, 0.2462, 0.9333], ["O", "8f", 0.082, 0.116, 0.1684], ["O", "8f", 0.1266, 0.1218, 0.5654], ["O", "8f", 0.2053, 0.4315, 0.8027], ["O", "8f", 0.2171, 0.0849, 0.8473]], "relaxed_in": "r²SCAN+U (U = 1 eV on Cr)", "starting_structure": "a calculated one from the Materials Project"}, "ground_state": {"method": "r²SCAN+U", "program": "dft", "energy_above_hull_meV_per_atom": 35, "magnetic_order": "ferromagnetic", "kind_of_order_is_decided_in_this_method": false}, "notes_on_the_results": {"notes": ["Electrons, whose edge lies at a point near k = (0.61, 0, −0.11): 38.3 mₑ at 12° from c, 49.4 at 12° from the normal to the bc plane and 140 along b, with a harmonic mean of 56. Their density-of-states mass, that of one band with both spins which would hold as many carriers as all their valleys do, is 14.0 mₑ. At the edge's own wavevector, the next band of its spin lies 0.07 eV higher. Among the states within 0.1 eV of the edge, that vertical distance falls to zero. The other spin's edge lies about 1.04 eV higher.", "Holes, whose edge lies at Γ: 6.01 mₑ along c, 8.24 along b and 120 normal to the bc plane, with a harmonic mean of 10.1. Their density-of-states mass, that of one band with both spins which would hold as many carriers as all their valleys do, is 6.06 mₑ. At the edge's own wavevector, the next band of its spin lies 0.18 eV lower. Among the states within 0.1 eV of the edge, that vertical distance falls to zero. The other spin's edge lies about 3.44 eV lower.", "The gap of these bands, 2.07 eV, is well under HSE06's, 4.03, but HSE06 can overstate the gaps of such compounds, so either may be the nearer.", "The remaining notes are on the crystal's structure and ground state.", "The magnetic order is undecided, since the lowest states are too close to rank with confidence."], "on_the_method": {"known_error": "We have no test on magnets or on bands as narrow as its electrons' and holes', whose masses depend strongly on the functional and the U, and whose real carriers often hop as small polarons."}}, "run_times": {"this_property": ["r²SCAN+U single point with band energies, 6 runs (36 atoms, 96 k-points, spin-polarised): from 42 s (bands at 5 k-points) to 2.5 min (bands at 320 k-points) on 16 vCPUs (AMD EPYC), summing to 9.4 min.", "BoltzTraP2, band interpolation and Boltzmann transport (36 atoms, 4 bands, 222 irreducible k-points): 4 s on 4 vCPUs (AMD EPYC).", "Together these used 2.5 vCPU-hours."]}}